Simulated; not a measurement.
{"property": "binding energies and charge levels of a defect pair", "host": "silicon", "formula": "Si", "space_group": "Fd-3m", "defect": "Au on a site of Si next to B on a site of Si", "symbol": "Au_Si–B_Si", "method": "The defects' values and the gaps are calculated by DFT, and not measured. The main ones are the hybrid HSE06's, with r²SCAN's beside them where those were obtained. The program is the DFT code, a plane-wave PAW code, at 420 eV, with one mean-value k-point in each supercell. In every functional the cell is held at r²SCAN's lattice, and the host's sites and the distances between them are r²SCAN's. At each charge r²SCAN relaxed many starts in the small cell (sites, bonds made or broken, spins and random moves), and the best of those in the main cell. HSE06 then relaxed the best few at the charges that might be stable, with further starts where a carrier might settle on one atom. In the main cell the lowest states' energies add r²SCAN's change from that k-point to a 2×2×2 mesh. Charged cells have Kumagai and Oba's correction (Phys. Rev. B 89, 195205), by our own code, with the static permittivity. Band edges are the perfect crystal's in the same functional, a hybrid's from a coarse mesh plus r²SCAN's change to a fine one, and they aren't shifted to the measured gap. As a check of the size, r²SCAN's lowest structures were relaxed again in the large cell. There is no spin–orbit coupling, dispersion term or vibrational energy. Each run's spin is collinear and fixed. Open shells with no net spin were tried only on dangling bonds in a covalent crystal, or where some moments had turned over by themselves. Holes on separate anions were mostly tried only with parallel spins, so their net spin is undecided.", "known_error": "Against 60 measured levels of pairs, most of them in Si and none a deep one in an oxide, this method's HSE06 missed by 0.09 eV on average and by at most 0.42, so close levels or spins may be in the wrong order, and 14 of the 60 came out metastable or at or beyond a band's edge. Against 18 measured binding energies HSE06 missed by 0.21 eV on average and by at most 0.74, nearly always binding too strongly. Other functionals' values weren't checked against measurements. Levels in wide-gap oxides and nitrides are probably less sure, since they move with the share of exact exchange. The large cell moved about 95% of r²SCAN's levels and bindings by 0.09 eV or less, though it tends to move a layered host's further. Searching 61 defects again, with three times the random moves, found a lower state in HSE06 for 5 of them, by 0.2 to 0.5 eV, and at 7 of 183 stable charges.", "definitions": "The two parts are nearest neighbours of their kinds of site, and an interstitial lies beside its partner or on an atom beside it. A binding energy is the separate parts' energy less the pair's, so it's positive where they attract. At a fixed charge the parts share it in the cheapest way that their counted states allow, which may leave a hole (h⁺) or an electron (e⁻) to the crystal. At a given Fermi level each has its own stable charge, and electrons come and go at that level. A neutral defect is the lowest of its neutral state and its charged ones with their carriers given to the crystal, at the band's edge or self-trapped. Each charge has the lowest sites, shape and spin that were found for it, so a level may join states on unlike sites. Levels are thermodynamic. Stable charges, structures and unlabelled values are HSE06's. A level at or just beyond an edge is of a localised state, and may lie inside the real gap, above all where HSE06's is too narrow. Another functional's values are for the same charges, from its own valence band, and may lie outside its own gap. They're left out where no such state was obtained in it, or its lowest isn't counted. A state isn't counted if a carrier has over 30% of its weight spread on the far half of the atoms, so shallow, hydrogen-like levels are missing, and such a donor or acceptor shows as charged across the gap. Nor is one in which the host breaks down at an extreme charge, by joining its anions with more holes than the parts bring or by further atoms leaving their sites, though most that have a milder charge's shape do count, as do most pairs with v_O at +2. Such states weren't searched in full. A state's energy is its cell's less the perfect cell's, with its electrons exchanged at the valence band's top and no reservoir for its atoms. Its nearest atoms are in Å from its middle. An atom's moment is the spin in its share of the cell, which can be a neighbour's dangling bond's. A small v is a vacancy.", "notes_with_values_in_HSE06_unless_they_name_another_method": ["Some of these results are doubtful; see the notes after them."], "band_gap_eV": {"HSE06": 1.14, "r2SCAN": 0.77}, "binding_energies": {"at_fixed_charge": [{"reaction": "Au_Si(+1) + B_Si(-1) + h⁺ → Au_Si–B_Si(+1)", "binding_eV": {"HSE06": 0.56}}, {"reaction": "Au_Si(+1) + B_Si(-1) → Au_Si–B_Si(0)", "binding_eV": {"HSE06": 0.3, "r2SCAN": 0.24, "r2SCAN_in_the_large_cell": 0.21}}, {"reaction": "Au_Si(0) + B_Si(-1) → Au_Si–B_Si(-1)", "binding_eV": {"HSE06": -0.07, "r2SCAN": -0.09, "r2SCAN_in_the_large_cell": -0.11}}, {"reaction": "Au_Si(-1) + B_Si(-1) → Au_Si–B_Si(-2)", "binding_eV": {"HSE06": -0.52, "r2SCAN": -0.48, "r2SCAN_in_the_large_cell": -0.48}}], "by_fermi_level_in_HSE06": [{"fermi_level": "the valence band's top", "reaction": "Au_Si(+1) + B_Si(-1) → Au_Si–B_Si(+1) + e⁻", "binding_eV": {"HSE06": 0.56}}, {"fermi_level": "mid-gap", "reaction": "Au_Si(0) + B_Si(-1) → Au_Si–B_Si(-1)", "binding_eV": {"HSE06": -0.07}}, {"fermi_level": "the conduction band's bottom", "reaction": "Au_Si(-1) + B_Si(-1) → Au_Si–B_Si(-2)", "binding_eV": {"HSE06": -0.52}}], "between_neutral_defects_in_HSE06": {"binding_eV": {"HSE06": 0.49}, "with_their_carriers_in_the_crystal": ["B_Si(-1)"]}}, "stable_charges_in_HSE06": [1, 0, -1, -2], "charge_transition_levels": [{"transition": "(+1/0)", "above_valence_band_eV": {"HSE06": 0.26, "r2SCAN": 0.14, "r2SCAN_in_the_large_cell": 0.17}, "below_conduction_band_in_HSE06_eV": 0.88}, {"transition": "(0/-1)", "above_valence_band_eV": {"HSE06": 0.56, "r2SCAN": 0.41, "r2SCAN_in_the_large_cell": 0.42}, "below_conduction_band_in_HSE06_eV": 0.58}, {"transition": "(-1/-2)", "above_valence_band_eV": {"HSE06": 1.13, "r2SCAN": 0.9, "r2SCAN_in_the_large_cell": 0.88}, "below_conduction_band_in_HSE06_eV": 0.01}], "levels_at_or_just_beyond_an_edge_in_HSE06": [{"transition": "(+2/+1)", "above_valence_band_eV": {"HSE06": -0.07, "r2SCAN": -0.18, "r2SCAN_in_the_large_cell": -0.13}, "below_conduction_band_in_HSE06_eV": 1.21}], "parts_alone": {"Au_Si": {"stable_charges_in_HSE06": [1, 0, -1], "charge_transition_levels": [{"transition": "(+1/0)", "above_valence_band_eV": {"HSE06": 0.19, "r2SCAN": 0.08, "r2SCAN_in_the_large_cell": 0.1}, "below_conduction_band_in_HSE06_eV": 0.96}, {"transition": "(0/-1)", "above_valence_band_eV": {"HSE06": 0.68, "r2SCAN": 0.52, "r2SCAN_in_the_large_cell": 0.51}, "below_conduction_band_in_HSE06_eV": 0.46}], "levels_at_or_just_beyond_an_edge_in_HSE06": [{"transition": "(+2/+1)", "above_valence_band_eV": {"HSE06": -0.08, "r2SCAN": -0.15, "r2SCAN_in_the_large_cell": -0.1}, "below_conduction_band_in_HSE06_eV": 1.23}, {"transition": "(-1/-2)", "above_valence_band_eV": {"HSE06": 1.18, "r2SCAN": 0.94, "r2SCAN_in_the_large_cell": 0.93}, "below_conduction_band_in_HSE06_eV": -0.04}]}, "B_Si": {"stable_charges_in_HSE06": [-1], "charge_transition_levels": []}}, "states": [{"method": "HSE06, with r²SCAN's change to the finer mesh in its energy", "charge": 2, "stable_for_fermi_levels_eV": null, "net_spin_μB": 0, "structure": "One Au lies 0.37 Å from a 4-fold site of Si, with 1 B at 2.31 Å and 3 Si at 2.53 Å. One B lies 0.32 Å from a 4-fold site of Si, with 3 Si at 2.06 Å and 1 Au at 2.31 Å. Those two atoms are 2.31 Å apart.", "energy_eV": {"HSE06": -12033.032}, "of_which_Kumagai_Oba_correction_eV": 0.369}, {"method": "HSE06, with r²SCAN's change to the finer mesh in its energy", "charge": 1, "stable_for_fermi_levels_eV": [0.0, 0.26], "net_spin_μB": 1, "structure": "One Au lies 0.40 Å from a 4-fold site of Si, with 1 B at 2.23 Å and 3 Si at 2.51 Å. One B lies on a 4-fold site of Si, with 3 Si at 2.06 Å and 1 Au at 2.23 Å. Those two atoms are 2.23 Å apart. Its largest moments, in μB, are 0.31 on B and 0.15 on Au.", "energy_eV": {"HSE06": -12033.1}, "of_which_Kumagai_Oba_correction_eV": 0.098, "nearest_atoms": ["Au -0.65 -0.65 0.64", "B 0.65 0.65 -0.64", "Si 1.74 1.74 0.72", "Si -0.72 1.74 -1.74", "Si 1.74 -0.72 -1.74", "Si -2.24 -2.24 -0.45", "Si 0.45 -2.24 2.24", "Si -2.24 0.45 2.24"]}, {"method": "HSE06, with r²SCAN's change to the finer mesh in its energy", "charge": 0, "stable_for_fermi_levels_eV": [0.26, 0.56], "net_spin_μB": 2, "structure": "One B lies on a 4-fold site of Si, with 3 Si at 2.05 to 2.06 Å and 1 Au at 2.28 Å. One Au lies 0.35 Å from a 4-fold site of Si, with 1 B at 2.28 Å and 3 Si at 2.47 to 2.48 Å. Those two atoms are 2.28 Å apart. Its largest moments, in μB, are 0.34 on B, 0.32 on Au, 0.25 on Si and 0.21 on Si.", "energy_eV": {"HSE06": -12032.84}, "of_which_Kumagai_Oba_correction_eV": 0, "nearest_atoms": ["B -0.65 -0.67 0.66", "Au 0.65 0.67 -0.66", "Si 0.70 -1.74 1.75", "Si -1.75 -1.74 -0.70", "Si -1.74 0.70 1.74", "Si 2.23 -0.45 -2.20", "Si 2.27 2.16 0.49", "Si -0.50 2.17 -2.26"], "next_state_found": {"method": "HSE06, with r²SCAN's change to the finer mesh in its energy", "higher_by_eV": {"HSE06": 0.03}, "net_spin_μB": 0, "structure": "One B lies on a 4-fold site of Si, with 3 Si at 2.04 to 2.06 Å and 1 Au at 2.29 Å. One Au lies 0.34 Å from a 4-fold site of Si, with 1 B at 2.29 Å and 3 Si at 2.46 to 2.49 Å. Those two atoms are 2.29 Å apart. Its largest moments, in μB, are 0.29 on B, -0.20 on Si and -0.15 on Si."}}, {"method": "HSE06, with r²SCAN's change to the finer mesh in its energy", "charge": -1, "stable_for_fermi_levels_eV": [0.56, 1.13], "net_spin_μB": 3, "structure": "One Au lies 0.32 Å from a 4-fold site of Si, with 1 B at 2.31 Å and 3 Si at 2.46 Å. One B lies on a 4-fold site of Si, with 3 Si at 2.04 Å and 1 Au at 2.31 Å. Those two atoms are 2.31 Å apart. Its largest moments, in μB, are 0.52 on Au, 0.37 on B, 0.30 on Si, 0.30 on Si and 0.30 on Si.", "energy_eV": {"HSE06": -12032.279}, "of_which_Kumagai_Oba_correction_eV": 0.085, "nearest_atoms": ["Au -0.67 -0.67 0.67", "B 0.67 0.67 -0.67", "Si 1.74 1.74 0.70", "Si 1.74 -0.70 -1.75", "Si -0.70 1.74 -1.74", "Si -2.20 -2.19 -0.51", "Si 0.51 -2.20 2.20", "Si -2.20 0.51 2.20"], "next_state_found": {"method": "HSE06, with r²SCAN's change to the finer mesh in its energy", "higher_by_eV": {"HSE06": 0.1}, "net_spin_μB": 1, "structure": "One Au lies 0.42 Å from a 4-fold site of Si, with 1 B at 2.18 Å and 3 Si at 2.44 to 2.50 Å. One B lies on a 4-fold site of Si, with 3 Si at 2.02 to 2.05 Å and 1 Au at 2.18 Å. Those two atoms are 2.18 Å apart. Its largest moments, in μB, are 0.26 on Si, 0.17 on Au and 0.12 on Si."}}, {"method": "HSE06, with r²SCAN's change to the finer mesh in its energy", "charge": -2, "stable_for_fermi_levels_eV": [1.13, 1.14], "net_spin_μB": 2, "structure": "One Au lies 0.41 Å from a 4-fold site of Si, with 1 B at 2.20 Å and 3 Si at 2.45 Å. One B lies on a 4-fold site of Si, with 3 Si at 2.02 Å and 1 Au at 2.20 Å. Those two atoms are 2.20 Å apart. Its largest moments, in μB, are 0.38 on Au, 0.26 on Si, 0.25 on Si and 0.24 on Si.", "energy_eV": {"HSE06": -12031.15}, "of_which_Kumagai_Oba_correction_eV": 0.365, "nearest_atoms": ["Au -0.64 -0.64 0.63", "B 0.64 0.64 -0.63", "Si 1.73 1.73 0.68", "Si 1.72 -0.67 -1.72", "Si -0.68 1.72 -1.72", "Si -2.21 -2.21 -0.40", "Si 0.41 -2.20 2.20", "Si -2.21 0.41 2.20"], "next_state_found": {"method": "HSE06, with r²SCAN's change to the finer mesh in its energy", "higher_by_eV": {"HSE06": 0.01}, "net_spin_μB": 0, "structure": "One Au lies 0.38 Å from a 4-fold site of Si, with 1 B at 2.21 Å and 3 Si at 2.40 to 2.44 Å. One B lies on a 4-fold site of Si, with 3 Si at 2.00 to 2.04 Å and 1 Au at 2.21 Å. Those two atoms are 2.21 Å apart."}}, {"method": "HSE06, with r²SCAN's change to the finer mesh in its energy", "charge": -3, "stable_for_fermi_levels_eV": null, "net_spin_μB": 1, "structure": "One B lies on a 4-fold site of Si, with 3 Si at 2.01 Å and 1 Au at 2.22 Å. One Au lies 0.39 Å from a 4-fold site of Si, with 1 B at 2.22 Å and 3 Si at 2.41 to 2.43 Å. Those two atoms are 2.22 Å apart. Its largest moments, in μB, are 0.21 on Si, 0.20 on Au and 0.13 on Si.", "energy_eV": {"HSE06": -12029.624}, "of_which_Kumagai_Oba_correction_eV": 0.835}], "search": {"charges_tried": [-6, -5, -4, -3, -2, -1, 0, 1, 2, 3, 4], "r2SCAN_relaxations_in_the_small_cell": 447, "r2SCAN_relaxations_in_the_main_cell": 27, "HSE06_relaxations": 10}, "host_crystal": {"lattice": "relaxed in r²SCAN", "primitive_cell_Å": ["0.0000 2.7221 -2.7221", "-2.7221 -2.7221 0.0000", "0.0000 2.7221 2.7221"], "atoms_Å": ["Si -2.0415 0.6805 -2.0416", "Si -0.6805 2.0416 2.0416"], "static_permittivity_in_r2SCAN_xx_yy_zz": [11.7, 11.7, 11.7], "supercells": {"small": {"atoms": 64, "nearest_image_Å": 10.9}, "main": {"atoms": 216, "nearest_image_Å": 16.3, "matrix": [[-3, -6, -3], [-3, 0, 3], [-3, 0, -3]], "k_point": [0.23, -0.23, -0.25]}, "large": {"atoms": 512, "nearest_image_Å": 21.8}}}, "notes_on_the_results": {"notes_with_values_in_HSE06_unless_they_name_another_method": ["Au_Si–B_Si(0) has another spin within 0.1 eV, so its spin is undecided.", "Au_Si–B_Si(-1) has another spin within 0.1 eV, so its spin is undecided.", "Au_Si–B_Si(-2) has another spin within 0.1 eV, so its spin is undecided.", "Au_Si(+1) has another spin within 0.1 eV, so its spin is undecided.", "Au_Si(0) has another spin within 0.1 eV, so its spin is undecided.", "Au_Si(-1) has another spin within 0.1 eV, so its spin is undecided."]}, "run_times": ["search of many r²SCAN relaxations, four at a time, in the small cell, 16 runs (64 atoms): 269 to 1,242 s each on 16 vCPUs (AMD EPYC, Intel Xeon).", "r²SCAN relaxation, in the main cell, 31 runs: 70 to 649 s each on 8 vCPUs (AMD EPYC).", "HSE06 band edges, in the primitive cell (2 atoms): 7 s on 32 vCPUs (AMD EPYC).", "r²SCAN band edges, in the primitive cell, 2 runs (2 atoms): 6 to 14 s each on 32 vCPUs (AMD EPYC).", "HSE06 relaxation, in the main cell, 11 runs: 7 to 27 s each on one H100.", "r²SCAN single point, in the main cell on 2×2×2 k-points, 24 runs: 87 to 413 s each on 16 vCPUs (AMD EPYC).", "r²SCAN single point, in the main cell, 10 runs: 58 to 178 s each on 8 vCPUs (AMD EPYC).", "r²SCAN relaxation, in the large cell: 113 s on 32 vCPUs (AMD EPYC).", "r²SCAN relaxation, in the large cell, 5 runs: 11 to 18 s each on one H100."]}